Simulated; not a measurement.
{"formula": "Ni7IrPt4", "space_group": "P-3m1", "property": "altermagnetism and spin splitting", "method": {"name": "r²SCAN", "program": "dft", "known_error": "Its classing of a given order agreed with a second analysis for all 137 antiferromagnets in our tests, so it is as sure as the calculated order and structure."}, "notes": ["These values belong to the calculated collinear order, which may well not be the real one, and another order would have others.", "The values leave out spin–orbit coupling.", "The remaining notes are on the crystal's structure and ground state.", "r²SCAN can give a metal moments that are too large, or that the real one lacks, and can choose the wrong order."], "caution": "The crystal's structure or ground state is in some doubt; see the notes after the results.", "values": {"is_altermagnet": false, "largest_spin_moment_within_a_sphere_μB": 1.01}, "structure": {"cell": {"a": 2.668, "c": 25.023}, "sites": [["Ni", "1a", 0, 0, 0], ["Ni", "2c", 0, 0, 0.2467], ["Ni", "2d", "1/3", "2/3", 0.1713], ["Ni", "2d", "1/3", "2/3", 0.418], ["Ir", "1b", 0, 0, 0.5], ["Pt", "2d", "1/3", "2/3", 0.6674], ["Pt", "2d", "1/3", "2/3", 0.9148]], "relaxed_in": "r²SCAN", "starting_structure": "a calculated one from the Alexandria database"}, "ground_state": {"method": "r²SCAN", "program": "dft", "energy_above_hull_meV_per_atom": 62, "magnetic_order": "antiferromagnetic", "kind_of_order_is_decided_in_this_method": false}, "notes_on_the_results": {"notes": ["In the calculated order, spins are parallel out to 3.61 Å, and opposed in all of the Ni4–Ni4 pairs at 4.38 Å and in none of the Ni2–Ni3 pairs at 4.49 Å. An element's sites are numbered as they come in the structure. The real crystal's pattern can be another.", "It isn't an altermagnet, since a translation takes one spin's atoms to the other's, which makes the two spins' bands the same at every k-point. None of the orders that were searched is one.", "The remaining notes are on the crystal's structure and ground state.", "The magnetic order is undecided, since the lowest states are too close to rank with confidence."]}}